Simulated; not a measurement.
{"material": "amorphous Bi₂₁Si₁₀Te₆₉ oxide", "nominal_atomic_percent": {"Bi": 7.25, "O": 65.46, "Si": 3.45, "Te": 23.83}, "how_its_cells_were_made": "The learned potential PET-MAD-S 1.6 cooled 6 melts of about 101 atoms (starting temperature 2800 to 3100 K) at 62 to 69 K/ps, with its pressure corrected to DFT's, to 45% of their starting temperature, and then to 300 K in a few ps. VASP, in r²SCAN+rVV10 without spin, then relaxed each glass's atoms and volume at 0 K. Springs kept the hot anions from pairing. So fast a quench leaves more disorder than a real glass has, and the composition may really crystallise or unmix.", "cell": "Number 2 of 6. One cell's values scatter about the glass's.", "atoms_in_the_cell": {"Bi": 6, "O": 65, "Si": 4, "Te": 24}, "structure": {"method": "A learned potential's quench, last relaxed in r²SCAN+rVV10 by our DFT code.", "cubic_cell_side_angstrom": 11.553, "positions_angstrom": {"Bi": [[5.33, 7.56, 0.86], [1.63, 4.01, 7.86], [9.46, 2.64, 1.6], [8.7, 9.32, 6.29], [0.53, 10.44, 7.96], [1.64, 2.61, 11.17]], "O": [[3.04, 7.17, 2.0], [5.04, 3.2, 9.63], [1.39, 7.38, 4.06], [8.2, 10.22, 0.11], [9.72, 9.46, 1.96], [5.68, 1.0, 11.22], [1.65, 8.8, 9.05], [6.47, 4.93, 5.98], [8.33, 1.44, 11.33], [0.33, 8.28, 1.76], [2.75, 0.31, 2.46], [5.94, 11.2, 4.59], [3.96, 8.69, 4.13], [8.55, 10.04, 4.24], [7.15, 8.4, 2.23], [8.67, 3.96, 9.15], [5.37, 9.4, 10.89], [6.55, 7.11, 10.63], [4.99, 5.18, 0.45], [2.6, 6.86, 6.17], [5.65, 6.02, 2.89], [11.17, 10.03, 10.84], [6.75, 6.94, 8.04], [9.93, 3.98, 11.55], [2.13, 9.34, 0.36], [2.6, 11.18, 7.79], [2.66, 4.58, 10.09], [11.32, 3.58, 8.82], [10.22, 1.98, 4.66], [9.81, 6.37, 9.72], [0.1, 2.93, 2.09], [9.56, 1.63, 8.37], [10.36, 11.11, 6.07], [3.37, 11.49, 5.07], [5.46, 2.37, 4.77], [5.46, 1.17, 2.43], [0.8, 5.51, 1.49], [3.45, 2.26, 7.0], [10.08, 7.18, 3.43], [4.65, 8.53, 8.59], [7.72, 1.49, 3.74], [10.65, 8.63, 8.28], [7.32, 4.16, 1.68], [7.94, 7.13, 5.46], [3.51, 2.25, 0.68], [9.69, 4.56, 2.94], [9.1, 6.46, 0.93], [0.67, 6.38, 8.02], [9.68, 3.67, 6.7], [11.27, 9.5, 4.05], [5.21, 0.17, 7.24], [10.54, 0.61, 0.55], [7.81, 1.61, 6.4], [2.05, 2.08, 9.11], [0.87, 0.4, 4.41], [4.27, 4.89, 7.77], [6.54, 9.24, 6.4], [1.28, 9.28, 6.31], [3.49, 7.52, 10.8], [1.22, 3.37, 5.66], [6.98, 1.43, 8.9], [2.35, 3.99, 3.2], [1.7, 0.37, 11.19], [8.24, 10.9, 7.83], [3.87, 4.2, 5.38]], "Si": [[9.85, 3.26, 8.27], [8.17, 0.93, 7.85], [6.15, 1.15, 3.96], [10.73, 8.55, 2.87]], "Te": [[3.3, 6.97, 4.15], [9.38, 11.35, 10.78], [6.45, 8.52, 9.38], [6.76, 2.37, 10.53], [0.42, 4.52, 3.05], [5.48, 4.36, 2.1], [4.91, 10.34, 6.0], [3.41, 9.26, 10.0], [0.81, 7.47, 5.99], [2.71, 2.79, 4.7], [0.69, 10.72, 0.69], [8.73, 5.22, 10.76], [8.67, 2.86, 5.21], [7.94, 10.06, 2.34], [8.59, 6.12, 2.69], [4.27, 0.57, 1.06], [3.68, 1.0, 8.43], [2.23, 10.68, 3.87], [4.46, 5.02, 9.7], [6.27, 6.9, 6.19], [10.52, 11.48, 4.26], [5.26, 3.53, 6.57], [11.52, 7.43, 9.42], [1.63, 7.26, 0.77]]}}, "density": {"method": "The volume that VASP's r²SCAN+rVV10 gave after the learned potential's quench.", "known_error": "It was 4% from the measured density (root mean square) in 45 oxide glasses and dense films.", "g_per_cm3": 5.89}, "thermal_conductivity": {"method": "Calculated by the harmonic theory of Allen and Feldman, in r²SCAN+rVV10 without spin, by our plane-wave PAW DFT code. That relaxed the cell's atoms again at its volume, to 0.003 eV/Å, and found its force constants by perturbation theory, at 500 eV and Γ. They were interpolated to 4×4×4 wavevectors, with the long-ranged forces of the Born charges. A mode's diffusivity sums its couplings to the others by the heat flux, and we gave that sum's delta function a Gaussian's standard deviation of 0.95 meV, which is four spacings of the lower half of the modes. The modes have Bose–Einstein statistics, and the structure is frozen at every temperature. Anharmonicity, the long free paths of sound waves, any electrons' heat and a film's interfaces are left out.", "known_error": "It usually reads low, and it failed its check on films. For about 55 bulk oxide glasses at room temperature, it gave a median 0.8 of the measured value, and 0.65 to 1.1 for eight in ten. About a quarter of those were measured as diffusivities, which we multiplied by our own heat capacities. For 19 oxide and nitride films the median was 0.8 too, but that range was 0.5 to 1.6, and it predicted the changes between one laboratory's films no better than assuming none. In–Zn and In–Ga–Zn oxides read 0.45 to 0.75, and no oxide of Hf or Zr could be checked. Other temperatures are nearly unchecked, and the cold values can be much lower still, as Si₃N₄'s was at 100 K.", "at_300_k_w_per_m_k": 0.479, "along_x_y_and_z_at_300_k_w_per_m_k": [0.506, 0.45, 0.482], "by_temperature_w_per_m_k": {"100 K": 0.275, "150 K": 0.356, "200 K": 0.412, "250 K": 0.451, "300 K": 0.479, "400 K": 0.515, "500 K": 0.535, "600 K": 0.547}}, "dielectric_response": {"method": "Perturbation theory in r²SCAN+rVV10 by our DFT code, on a shifted 2×2×2 mesh, with the ions' part from the harmonic modes at Γ. One soft mode can dominate that part in a cell.", "known_error": "These weren't themselves checked against measurements. In 356 oxide cells both constants were a median 2% above those of a method in VASP, whose static constant erred by about 25% against measured oxides. That one was 1.6 to 1.8 times too high for five of nine films with much La or Zr, and only 0.4 to 0.6 of the four highest measured constants, those of Nb₂O₅, SrTa₂O₆, LaLuO₃ and a bismuth borate.", "electronic_dielectric_constant": 4.46, "static_dielectric_constant": 21.3, "mean_born_charges_e": {"Bi": 4.33, "O": -2.22, "Si": 3.83, "Te": 4.3}}, "run_times": ["r²SCAN+rVV10 relaxation, perturbation theory with a field and Allen–Feldman sums in our DFT code (99 atoms): 651 s on 16 vCPUs (AMD EPYC)."]}